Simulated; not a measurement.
{"material": "amorphous SiO₂/largely crystalline HfO₂ with an oxide layer of 50% Mg and 50% W", "family": "dipole layers between amorphous silica and largely crystalline hafnia", "design": {"dopant": "Mg", "codopant": "W", "share": 50}, "added_cations_1e14_per_cm2": {"Mg": 3.63, "W": 3.63}, "method": "Learned potentials made this structure. NEP89 quenched the two films, and PET-MAD relaxed them, and then, with every mass set to 25 u, melted the middle of the stack at 5000 K, held it at 3200 K for 4.5 ps, cooled it to 1400 K in 9 ps and then to 100 K, and relaxed it. r²SCAN at 500 eV (PAW, Γ point, dipole correction) then relaxed it for up to 12 steps, towards 0.12 eV/Å. Atoms tagged 0 stayed where the potentials put them, and those tagged 2 moved as one body. The undoped stacks' and crystalline oxides' values were calculated beforehand in the DFT code, with the same PAW files. A threshold shift is the vacuum step of a blank, which is the same stack with a layer of HfO₂, less this stack's.", "check_against_measurements": "This method missed its check: for six elements, differences between mean shifts were 0.32 V off, where 0.25 was allowed and predicting no change gives 0.44. That supports a large change's direction, and not its size. The other quantities are unchecked. No measured shift was compared for W.", "limits": "There is no silicon channel, gate metal or fixed charge, and the layer was put at the interface by hand. The potentials have no explicit long-range electrostatics. PET-MAD's energies favour large dipoles more than r²SCAN's do, so it probably exaggerates differences between layers. The slab's free faces can set its gap. The melt's height is fixed by an assumed volume for each oxide, which the added thickness mostly repeats.", "note": "This is one small glass. Its step scatters from glass to glass by 0.6 to 1.2 V, depending on the layer, so only the mean of many is a prediction. A state's shares are as the DFT code divides it among the atoms, and another division would give other shares.", "zero_of_the_shifts": "The blank only adds HfO₂ to HfO₂, which should shift nothing, yet its vacuum step lies 0.26 ± 0.05 V from that of the stack with no layer, for an unknown cause. So the zero of these shifts is unsure by about that much, and those from the blank were mostly more negative than the measured ones. This layer's mean shift is negative from the blank and positive from the stack with no layer, so the calculation doesn't show which way it moves a threshold.", "threshold_shift_of_all_cells_V": {"mean": -0.218, "standard_error": 0.084, "cells": 128, "mean_from_the_stack_with_no_layer": 0.047}, "r2SCAN": {"vacuum_step_hafnia_less_silica_eV": -0.431, "slab_gap_eV": 2.772, "highest_filled_state_shares": {"O": 0.95, "Si": 0.0, "Hf": 0.05, "W": 0.0, "Mg": 0.0}, "lowest_empty_state_shares": {"O": 0.4, "Si": 0.02, "Hf": 0.02, "W": 0.56, "Mg": 0.0}, "threshold_shift_V": -0.938, "largest_force_left_eV_per_angstrom": 0.085, "dopants": {"Mg": {"effective_coordination_number": 4.26, "oxygen_bond_angstrom": 1.992, "share_of_its_oxygens_on_Si": 0.35, "share_of_its_oxygens_on_Hf": 0.53}, "W": {"effective_coordination_number": 4.3, "oxygen_bond_angstrom": 1.81, "share_of_its_oxygens_on_Si": 0.29, "share_of_its_oxygens_on_Hf": 0.29}}, "Si_O_Si_bridges": 42, "oxygens_on_one_Si": 12, "O_O_bonds": 0}, "structure_from_the_learned_potentials": {"cell_angstrom": [10.5, 10.5, 29.0], "elements": "O O Si O O O O Si Si O O Si O O O Si O O Si Si Si O O Si O O O Si O O Si Si O O O O O Si Si O O O Si Si O O Si O O Si O O O O O O O O O Si O Si Si O O O O Si Si O O Si Hf O O O Hf Hf O O O Hf O Hf O Hf Hf O O Hf Hf O O O O Hf O O O O Hf Hf O Hf Hf O O O O O O O O O Hf Hf Hf Hf O O O O O Hf O O Hf O O O O Hf O O O Hf Hf O O O Hf O O O W O W O O O W O O Mg Mg Mg O O Mg O O O O O O W O O", "tags": "100010111010110001101101111100110011101101010001000101011110010100001000112212121111212222222122211212122112112211121222122111111112122211221221111111111111111111111111", "positions_angstrom": [[9.7, 2.079, 10.929], [0.514, 7.755, 7.84], [7.578, 5.099, 5.879], [5.448, 2.96, 7.233], [10.26, 10.149, 10.706], [6.96, 9.418, 5.661], [2.098, 2.451, 16.268], [10.296, 2.047, 12.467], [2.626, 0.534, 9.326], [1.35, 4.02, 5.294], [3.108, 4.958, 11.561], [0.034, 3.964, 6.279], [1.265, 1.419, 9.358], [5.343, 7.43, 12.093], [3.249, 5.728, 5.524], [6.077, 6.374, 8.132], [7.47, 6.648, 5.305], [9.965, 5.915, 9.609], [10.276, 1.024, 9.844], [3.808, 7.034, 6.289], [2.793, 0.997, 12.326], [6.328, 3.259, 11.688], [5.039, 7.69, 5.46], [0.071, 4.821, 13.537], [10.071, 2.823, 15.901], [7.839, 9.489, 10.014], [6.034, 0.89, 10.55], [5.699, 1.842, 11.845], [6.71, 7.757, 7.565], [0.316, 5.029, 7.47], [6.468, 10.232, 9.525], [0.949, 3.576, 15.82], [4.504, 6.445, 7.662], [2.979, 3.756, 7.365], [8.366, 9.26, 12.584], [2.86, 0.126, 10.903], [0.372, 5.655, 12.184], [4.164, 3.02, 8.19], [9.634, 6.156, 11.184], [9.733, 7.769, 11.153], [4.05, 3.232, 5.042], [1.992, 5.801, 9.117], [5.555, 2.891, 5.626], [9.028, 9.16, 11.042], [9.461, 0.794, 8.472], [3.743, 1.508, 8.598], [9.966, 0.881, 6.943], [5.361, 9.026, 9.764], [0.534, 10.145, 6.63], [2.902, 4.169, 5.774], [2.411, 9.718, 8.37], [6.259, 6.486, 9.725], [6.595, 4.036, 5.114], [4.098, 1.931, 12.172], [0.008, 2.388, 6.666], [2.861, 0.222, 13.783], [8.284, 5.599, 11.727], [3.834, 6.88, 10.283], [1.347, 4.168, 14.319], [0.559, 6.25, 8.481], [9.084, 4.483, 5.713], [5.304, 7.573, 10.462], [1.488, 8.949, 7.284], [4.225, 4.14, 9.412], [8.576, 0.774, 6.133], [6.12, 1.372, 5.451], [6.996, 5.216, 7.414], [7.029, 0.372, 6.387], [3.267, 5.351, 9.952], [2.605, 8.134, 6.398], [6.599, 0.377, 8.012], [6.583, 7.89, 5.941], [3.079, 0.771, 15.886], [8.452, 0.278, 18.213], [6.536, 5.608, 23.95], [1.617, 0.36, 22.144], [9.644, 6.582, 16.435], [2.728, 9.107, 22.426], [8.376, 1.908, 20.214], [9.394, 3.859, 21.946], [2.996, 7.461, 18.298], [7.251, 9.148, 18.349], [5.445, 2.112, 20.148], [6.997, 1.902, 18.798], [4.094, 2.11, 23.914], [4.239, 7.287, 19.893], [0.142, 0.357, 23.531], [4.147, 0.361, 21.95], [9.342, 2.11, 23.906], [2.731, 2.11, 22.435], [7.978, 5.608, 22.422], [9.341, 5.613, 23.902], [6.537, 9.103, 23.951], [8.346, 5.199, 17.136], [1.285, 2.108, 23.958], [5.392, 0.354, 23.535], [4.144, 3.857, 21.951], [0.307, 8.896, 19.702], [0.33, 5.755, 19.583], [6.863, 3.856, 22.143], [6.92, 5.756, 18.606], [5.391, 7.355, 23.529], [5.49, 6.166, 17.017], [5.392, 3.856, 23.536], [7.98, 2.107, 22.428], [8.092, 5.853, 20.238], [5.384, 5.598, 20.016], [1.614, 3.858, 22.145], [5.037, 1.138, 15.569], [2.917, 2.078, 20.259], [9.392, 7.357, 21.939], [6.864, 0.356, 22.141], [9.689, 0.918, 13.436], [5.993, 7.795, 19.13], [9.65, 0.232, 19.818], [0.139, 3.858, 23.534], [1.854, 5.732, 18.412], [2.728, 5.61, 22.428], [1.284, 5.61, 23.952], [9.396, 0.362, 21.944], [2.938, 5.675, 20.288], [4.142, 7.355, 21.945], [6.537, 2.104, 23.955], [1.721, 9.205, 18.239], [3.278, 0.518, 17.956], [0.785, 0.64, 18.732], [4.185, 0.523, 19.842], [7.212, 2.125, 16.716], [0.448, 9.18, 13.781], [1.946, 9.67, 16.208], [3.186, 9.207, 20.158], [0.139, 7.357, 23.526], [8.268, 9.11, 20.256], [1.611, 7.358, 22.134], [4.094, 9.106, 23.901], [7.978, 9.107, 22.421], [4.405, 3.871, 19.829], [4.088, 8.16, 15.06], [6.862, 7.357, 22.133], [1.286, 9.105, 23.951], [9.591, 7.225, 19.867], [9.343, 9.108, 23.896], [4.092, 5.61, 23.906], [7.952, 0.154, 15.126], [3.842, 6.335, 12.604], [8.491, 7.471, 18.086], [6.732, 1.495, 14.998], [4.372, 5.553, 14.034], [2.52, 7.38, 13.027], [5.899, 0.116, 18.796], [5.585, 7.411, 15.71], [9.09, 8.324, 15.357], [9.676, 5.592, 14.639], [2.314, 8.807, 14.38], [2.006, 2.167, 18.451], [8.386, 3.635, 16.047], [0.888, 4.93, 16.772], [2.959, 3.962, 18.399], [7.67, 4.107, 12.657], [6.404, 8.801, 16.527], [9.723, 3.481, 13.016], [6.734, 6.887, 14.542], [7.281, 3.152, 14.441], [6.308, 1.084, 13.206], [0.643, 7.475, 17.448], [9.294, 9.628, 14.102], [1.407, 1.875, 12.352], [6.262, 3.813, 18.567]]}, "structure_after_r2SCAN": {"cell_angstrom": [10.5, 10.5, 29.0], "elements": "O O Si O O O O Si Si O O Si O O O Si O O Si Si Si O O Si O O O Si O O Si Si O O O O O Si Si O O O Si Si O O Si O O Si O O O O O O O O O Si O Si Si O O O O Si Si O O Si Hf O O O Hf Hf O O O Hf O Hf O Hf Hf O O Hf Hf O O O O Hf O O O O Hf Hf O Hf Hf O O O O O O O O O Hf Hf Hf Hf O O O O O Hf O O Hf O O O O Hf O O O Hf Hf O O O Hf O O O W O W O O O W O O Mg Mg Mg O O Mg O O O O O O W O O", "tags": "100010111010110001101101111100110011101101010001000101011110010100001000112212121111212222222122211212122112112211121222122111111112122211221221111111111111111111111111", "positions_angstrom": [[9.852, 2.47, 10.727], [0.514, 7.755, 7.84], [7.578, 5.099, 5.879], [5.448, 2.96, 7.233], [10.267, 10.494, 10.78], [6.96, 9.418, 5.661], [2.342, 3.025, 16.094], [10.464, 2.468, 12.266], [2.614, 0.566, 9.292], [1.35, 4.02, 5.294], [3.155, 5.088, 11.61], [0.034, 3.964, 6.279], [1.291, 1.495, 9.21], [5.352, 7.519, 12.062], [3.249, 5.728, 5.524], [6.077, 6.374, 8.132], [7.47, 6.648, 5.305], [9.9, 5.983, 9.552], [10.306, 1.245, 9.772], [3.808, 7.034, 6.289], [2.93, 1.355, 12.177], [6.525, 3.488, 11.343], [5.039, 7.69, 5.46], [0.214, 5.248, 13.382], [10.29, 3.396, 15.714], [7.874, 9.612, 10.03], [6.079, 1.009, 10.488], [5.844, 2.118, 11.665], [6.71, 7.757, 7.565], [0.316, 5.029, 7.47], [6.491, 10.3, 9.534], [1.182, 4.124, 15.648], [4.504, 6.445, 7.662], [2.979, 3.756, 7.365], [8.563, 9.47, 12.573], [2.872, 0.3, 10.886], [0.489, 6.062, 12.02], [4.164, 3.02, 8.19], [9.698, 6.482, 11.081], [9.916, 8.065, 10.859], [4.05, 3.232, 5.042], [1.964, 5.798, 9.17], [5.555, 2.891, 5.626], [9.116, 9.4, 11.01], [9.461, 0.794, 8.472], [3.743, 1.508, 8.598], [9.966, 0.881, 6.943], [5.397, 9.089, 9.774], [0.534, 10.145, 6.63], [2.902, 4.169, 5.774], [2.411, 9.718, 8.37], [6.249, 6.505, 9.722], [6.595, 4.036, 5.114], [4.232, 2.26, 11.906], [0.008, 2.388, 6.666], [3.07, 0.678, 13.657], [8.345, 6.076, 11.736], [3.833, 6.955, 10.228], [1.549, 4.67, 14.119], [0.559, 6.25, 8.481], [9.084, 4.483, 5.713], [5.308, 7.623, 10.434], [1.488, 8.949, 7.284], [4.192, 4.157, 9.418], [8.576, 0.774, 6.133], [6.12, 1.372, 5.451], [6.996, 5.216, 7.414], [7.029, 0.372, 6.387], [3.274, 5.399, 9.985], [2.605, 8.134, 6.398], [6.599, 0.377, 8.012], [6.583, 7.89, 5.941], [3.313, 1.337, 15.709], [8.812, 0.921, 17.969], [6.934, 6.271, 23.713], [2.015, 1.023, 21.907], [9.983, 7.08, 16.298], [3.126, 9.77, 22.189], [8.744, 2.563, 19.976], [9.792, 4.521, 21.708], [3.367, 8.099, 18.062], [7.616, 9.784, 18.112], [5.818, 2.749, 19.921], [7.354, 2.546, 18.578], [4.492, 2.773, 23.677], [4.614, 7.929, 19.663], [0.539, 1.02, 23.294], [4.545, 1.024, 21.713], [9.74, 2.772, 23.668], [3.129, 2.773, 22.198], [8.376, 6.27, 22.185], [9.739, 6.276, 23.664], [6.935, 9.766, 23.713], [8.655, 5.743, 16.972], [1.683, 2.771, 23.721], [5.79, 1.017, 23.298], [4.542, 4.52, 21.714], [0.665, 9.545, 19.489], [0.701, 6.384, 19.366], [7.261, 4.518, 21.906], [7.281, 6.396, 18.433], [5.789, 8.018, 23.291], [5.786, 6.772, 16.888], [5.79, 4.519, 23.299], [8.378, 2.77, 22.191], [8.479, 6.498, 20.027], [5.756, 6.244, 19.828], [2.012, 4.521, 21.908], [5.273, 1.676, 15.406], [3.308, 2.734, 20.019], [9.789, 8.02, 21.702], [7.262, 1.019, 21.904], [9.804, 1.355, 13.213], [6.372, 8.443, 18.925], [10.004, 0.89, 19.581], [0.537, 4.521, 23.296], [2.219, 6.367, 18.185], [3.126, 6.272, 22.191], [1.682, 6.273, 23.715], [9.794, 1.024, 21.706], [3.311, 6.325, 20.037], [4.54, 8.018, 21.707], [6.934, 2.767, 23.717], [2.095, 9.82, 18.08], [3.612, 1.118, 17.742], [1.146, 1.296, 18.535], [4.562, 1.167, 19.616], [7.464, 2.734, 16.478], [0.691, 9.704, 13.633], [2.222, 10.227, 16.047], [3.549, 9.849, 19.931], [0.537, 8.02, 23.288], [8.636, 9.761, 20.004], [2.009, 8.021, 21.896], [4.492, 9.768, 23.664], [8.376, 9.769, 22.183], [4.78, 4.514, 19.59], [4.326, 8.6, 14.862], [7.26, 8.02, 21.896], [1.684, 9.767, 23.713], [9.971, 7.863, 19.64], [9.741, 9.771, 23.659], [4.49, 6.273, 23.669], [8.191, 0.656, 14.981], [3.853, 6.498, 12.65], [8.833, 8.062, 17.87], [6.966, 2.004, 14.826], [4.434, 5.758, 14.07], [2.583, 7.605, 13.107], [6.269, 0.745, 18.579], [5.86, 7.992, 15.566], [9.378, 8.812, 15.254], [9.843, 6.022, 14.5], [2.546, 9.263, 14.273], [2.366, 2.815, 18.249], [8.613, 4.285, 15.718], [1.173, 5.501, 16.574], [3.328, 4.605, 18.151], [7.784, 4.418, 12.358], [6.666, 9.422, 16.322], [9.906, 3.902, 12.815], [6.955, 7.398, 14.385], [7.466, 3.64, 14.168], [6.475, 1.488, 13.064], [0.986, 8.046, 17.263], [9.527, 10.091, 13.988], [1.571, 2.274, 12.165], [6.603, 4.452, 18.364]]}, "run_times": ["melt and quench of 2 cells with the learned potential PET-MAD, 64 runs (168 atoms): 2,163 to 6,279 s each on 4 vCPUs (AMD EPYC, Intel Xeon).", "r²SCAN relaxation, 128 runs (168 atoms): 108 to 1,215 s each on 16 vCPUs (AMD EPYC, Intel Xeon).", "HSE06 single point, 4 runs (168 atoms): 489 to 774 s each on 16 vCPUs (AMD EPYC)."]}